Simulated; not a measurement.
{"formula": "V5P4", "space_group": "I4/m", "property": "relaxed structure and formation energy", "method": {"name": "r²SCAN", "program": "dft", "known_error": "On compounds other than oxides and halides in our tests, it missed measured formation enthalpies by 0.06 eV per atom and volumes by 1.6% on average. Its competing phases and elements may have used any of our builds. Put on one zero, their energies agreed within 0.13 meV per atom in nine of ten, but about one magnetic run in fifty ended in another state."}, "notes": ["A learned potential took the relaxation's first steps, and DFT finished it. No distortion of lower symmetry was looked for, except any that an order of spins or orbitals brings, so the crystal may be unstable against one.", "The hull is built from a list of measured and predicted phases of these elements, in the same method. Most of those were relaxed by a learned potential and then loosely by DFT, which in a few left the potential's cell as it was.", "In our tests the cohesive energies of 22 transition metals missed by 0.4 eV per atom on average, and a compound carries its elements' errors in proportion.", "The states at the Fermi level are averaged over about 0.1 eV.", "A label such as V1 counts that element's sites, in the structure's order.", "The formation energy is relative to bcc V and black P (measured enthalpies usually start from red P or else from white P, which lies higher).", "Our list of phases has no other structure of this formula, so none was compared."], "values": {"formation_energy_eV_per_atom": -0.831, "energy_above_hull_meV_per_atom": 99, "cohesive_energy_eV_per_atom": 4.93, "band_gap_eV": 0.0, "states_at_fermi_level_per_eV_per_atom": 0.5, "unenhanced_sommerfeld_coefficient_mJ_per_K2_per_mol_of_atoms": 1.18, "density_g_per_cm3": 4.95, "volume_Å3_per_atom": 14.12, "magnetic_order": "none", "dimensions_of_bonding": 3, "is_polar": false, "nearest_neighbours_Å": {"V–P": 2.37}, "neighbours": {"V1": "4 P at 2.54 Å and 10 V (8 at 2.62 and 2 at 3.14 Å)", "V2": "5 P (1 at 2.37, 2 at 2.40 and 2 at 2.41 Å) and 8 V at 2.62 to 3.14 Å", "P": "6 V at 2.37 to 2.54 Å"}, "lowest_mixture_of_other_formulas": [{"formula": "V4P3", "space_group": "Cmcm", "share_of_atoms": 0.778, "formation_energy_eV_per_atom": -0.933, "structure_is_from": "the Materials Project"}, {"formula": "VP", "space_group": "P6_3/mmc", "share_of_atoms": 0.222, "formation_energy_eV_per_atom": -0.918, "structure_is_from": "the Materials Project"}], "energy_above_that_mixture_meV_per_atom": 99}, "structure": {"cell": {"a": 8.99, "c": 3.144}, "sites": [["V", "2a", 0, 0, 0], ["V", "8h", 0.3037, 0.3736, 0], ["P", "8h", 0.0585, 0.2763, 0]], "relaxed_in": "r²SCAN", "before_relaxation": {"source": "a calculated one from the Open Quantum Materials Database", "space_group": "I4/m", "cell": {"a": 9.015, "c": 3.11}, "sites": [["V", "2a", 0, 0, 0], ["V", "8h", 0.3039, 0.3733, 0], ["P", "8h", 0.0579, 0.2794, 0]]}}, "notes_on_the_results": {"notes": ["Through its 4 P, V1 shares edges with 8 V, and corners with 4 V (V–P–V 124°). Through its 5 P, V2 shares edges with 8 V, and corners with 9 V (V–P–V 124 to 139°).", "The relaxed crystal is itself among the listed phases, one built by analogy with a form of V₅Sb₄.", "No lower state came from starting with parallel or opposed spins."]}, "run_times": {"relaxation_and_ground_state": ["The learned potential PET-OMat, first guess at the structure, which DFT may not use (9 atoms): 10 s on 4 vCPUs (AMD EPYC).", "r²SCAN single point, 8 runs (9 atoms): from 7 s (81 k-points, spin-polarised) to 21 s (324 k-points, spin-polarised, light settings) on 4 vCPUs (Intel Xeon), summing to 1.9 min.", "r²SCAN single point, 9 runs (spin-polarised, light settings): from 6 s (18 atoms, 162 k-points) to 1.7 min (18 atoms, 324 k-points) on 16 vCPUs, summing to 4.9 min.", "r²SCAN relaxation (9 atoms, 324 k-points, 7 steps): 7 s on 16 vCPUs (Intel Xeon).", "r²SCAN single point with band energies (9 atoms, 324 k-points, bands at 317 k-points): 10 s on 16 vCPUs (Intel Xeon).", "Together these used 91 vCPU-minutes."]}}